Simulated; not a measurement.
{"title": "The residual resistivity of Ru2Al3 (Os2Al3 type) with Ru on sites of Al, 6.0 for each 100 of all its sites, which is 10% of its Al sites", "composition, at.%": {"Al": 54.0, "Ru": 46.0}, "the perfect crystal": "Ru2Al3 (Os2Al3 type), I4/mmm (139)", "series": ["The residual resistivity of Ru2Al3 (Os2Al3 type) with Ru on sites of Al", "The residual resistivity of Ru2Al3 (Os2Al3 type) with defects, about 6 for each 100 of all the crystal's sites", "The residual resistivity of aluminides with the other element on sites of Al, about 6 for each 100 of all the crystal's sites"], "method": "The Kubo–Greenwood formula, summed by our own script on the levels and velocities of plane-wave PAW DFT in VASP 6.6.1, in PBEsol, r²SCAN and LDA, all on structures that PBEsol relaxed at 400 eV on 2×2×2 k-points. Each method has one self-consistent run on each cell, on 8 other inequivalent k-points, at 400 eV, with a Gaussian smearing of 0.1 eV and the PBE PAW datasets Al and Ru. The moments are collinear and began parallel, but were free to turn over, and no other magnetic order was tried. Each spin's resistivity is fitted alone, and the two are combined in parallel, as if no spin flipped. PBEsol comes first, since r²SCAN tends to overestimate metals' moments. Since weak moments are easily lost, each run's charge first settled without spin, and moments of 1.2 μB on each Ru then had 20 steps of plain mixing, before Pulay's. The last relaxations began in the same way. The perfect crystal was run without spin. A periodic cell conducts perfectly by itself, so each one's conductivity, as a mean over directions, was summed with an added scattering rate η of 0.1 to 0.5 eV (a Lorentzian's half width), and fitted to 1/(ρ + aη) + cη. The result is the cells' mean ρ, and the extrapolation is our own. The atoms are at rest, so it leaves out phonons, as well as grain boundaries, surfaces, spin–orbit coupling and localisation beyond the cell.", "structures found by": "Three supercells of different shapes each had 120 Al and 80 Ru sites. In each, 12 random Al atoms were replaced by Ru. Each cell was shaken and relaxed on the learned potential PET-MAD, and PBEsol then relaxed its atoms and its cell. PBEsol relaxed it again with spin, both from there and from the unrelaxed sites, and the lower end was kept. The disorder is frozen in, and wasn't annealed. We didn't calculate whether the crystal would hold so much, or would hold it in this form, so a real film may instead have other defects, clusters or a second phase.", "our tests": "We compared about 680 of our results with about 3 defects for each 100 sites, in PBEsol, with the dilute limit by another method and program, which they needn't match exactly. In hosts with ample carriers, about 530 defects with no spin gave a median of 0.99 times that limit, with four fifths between 0.78 and 1.22 times, and all between 0.3 and 2.5. Another 70 weak scatterers, whose limit is under 5 µΩ·cm, gave 0.8 to 2.3 times, and 34 that were run with spin 0.2 to 1.9. In semimetals and other hosts with few carriers, 46 gave 0.1 to 3.3 times. That leaves out the cases that we call unresolved and ten whose guests lay in another place, and no larger amount was compared. The functionals share these errors, so their spread is no bound on them.", "lab check": "This method narrowly passed its lab check on crystals. r²SCAN (or PBEsol, for three with moments) was off by a factor of 1.32 on average, where our limit for passing is 1.35, against the measured residual resistivities of 21 crystals with 2 to 26% of vacancies or solutes. It gave 0.6 to 1.3 times the measured value, but 3.5 times for one nitride whose perfect crystal is unstable. It put in the right order all ten pairs that differ only in amount, and whose measured values differ by over 20%. None had interstitials or exchanged atoms, and none was of NiAl, TiN, Ru, Mo, Rh or Ir.", "doubts": ["Its moments began parallel, and its electrons' spins never flip. Unaligned moments or spin–orbit coupling could raise the value. r²SCAN tends to overestimate metals' moments.", "Some of these results are doubtful; see the notes after them."], "results": {"PBEsol": {"the residual resistivity, in µΩ·cm": 182, "the same from each cell alone, µΩ·cm": [212, 125, 209], "the same from η of 0.2 to 0.6 eV, µΩ·cm": 188, "the same for each spin alone, along the starting moments and against them, as a mean over the cells with spin, µΩ·cm": [370, 360], "the same for the perfect crystal, which should give zero, µΩ·cm": 1.5, "states at the Fermi level, per eV and atom": 0.46, "the perfect crystal's states there": 0.26, "mean and largest size of an atom's moment, μB": [0.02, 1.24], "each cell's net moment and the sum of its atoms' moments' sizes, μB": [[2.7, 2.8], [4.8, 5.0], [2.6, 4.1]]}, "r²SCAN": {"the residual resistivity, in µΩ·cm": 198, "the same from each cell alone, µΩ·cm": [227, 149, 217], "the same from η of 0.2 to 0.6 eV, µΩ·cm": 206, "the same for each spin alone, along the starting moments and against them, as a mean over the cells with spin, µΩ·cm": [400, 390], "the same for the perfect crystal, which should give zero, µΩ·cm": 1.3, "states at the Fermi level, per eV and atom": 0.38, "the perfect crystal's states there": 0.24, "mean and largest size of an atom's moment, μB": [0.05, 1.57], "each cell's net moment and the sum of its atoms' moments' sizes, μB": [[9.0, 10.1], [8.5, 9.1], [8.4, 9.9]]}, "LDA": {"the residual resistivity, in µΩ·cm": 180, "the same from each cell alone, µΩ·cm": [209, 122, 208], "the same from η of 0.2 to 0.6 eV, µΩ·cm": 186, "the same for each spin alone, along the starting moments and against them, as a mean over the cells with spin, µΩ·cm": [360, 360], "the same for the perfect crystal, which should give zero, µΩ·cm": 1.5, "states at the Fermi level, per eV and atom": 0.47, "the perfect crystal's states there": 0.26, "mean and largest size of an atom's moment, μB": [0.01, 1.07], "each cell's net moment and the sum of its atoms' moments' sizes, μB": [[1.6, 1.6], [4.1, 4.2], [1.8, 2.2]]}}, "the methods' range, as % of their mean": 10, "the resistivity over the number of defects for each 100 of all the sites, µΩ·cm": {"PBEsol": 30, "r²SCAN": 33, "LDA": 30}, "the relaxed cells, in PBEsol": {"density, g/cm³": 7.51, "the perfect crystal's density, g/cm³": 6.97, "swelling over the perfect crystal with as many sites, % by volume (unsure by 0.5 points or more)": 0.2, "the largest principal strain of any cell against the perfect crystal, at equal volumes, % (unsure by up to 2 points)": 2.1, "rms move of the atoms from their sites, Å": 0.09, "shortest and typical distance from an atom of the first element to the nearest of the second, Å": {"Ru–Ru": [2.45, 2.67], "Ru–Al": [2.46, 2.51], "Al–Al": [2.63, 2.7]}}, "the first cell": {"vectors, Å": [[12.24, -6.093, 0.007], [-6.124, -12.193, -0.009], [-0.011, -0.005, -14.471]], "atoms, Å": [["Al", 4.58, -16.75, -7.28], ["Al", 4.58, -16.76, -10.04], ["Al", 4.6, -16.82, -4.47], ["Al", -1.53, -13.73, -7.2], ["Al", -1.56, -13.67, -9.98], ["Al", -1.54, -13.72, -4.43], ["Al", 1.53, -13.71, -7.23], ["Al", 1.5, -13.67, -10.04], ["Al", 1.54, -13.73, -4.44], ["Al", 3.01, -15.22, -14.45], ["Al", 3.07, -15.25, -2.79], ["Al", 3.04, -15.21, -11.67], ["Al", 4.6, -13.7, -7.24], ["Al", 4.58, -13.68, -10.03], ["Al", 4.6, -13.72, -4.44], ["Al", 6.09, -15.24, -14.46], ["Al", 6.07, -15.27, -2.76], ["Al", 6.09, -15.26, -11.69], ["Al", 7.68, -13.67, -7.23], ["Al", 7.58, -13.76, -10.12], ["Al", 7.59, -13.77, -4.36], ["Al", -4.59, -10.64, -7.23], ["Al", -4.54, -10.71, -10.03], ["Al", -4.64, -10.68, -4.43], ["Al", -3.08, -12.22, -0.05], ["Al", -3.1, -12.2, -2.83], ["Al", -1.56, -10.65, -7.16], ["Al", -1.53, -10.63, -9.95], ["Al", -1.56, -10.67, -4.41], ["Al", 0.03, -12.21, -0.05], ["Al", 0.0, -12.18, -2.84], ["Al", -0.06, -12.08, -11.68], ["Al", 1.5, -10.69, -7.16], ["Al", 1.5, -10.61, -10.0], ["Al", 1.55, -10.67, -4.41], ["Al", 3.06, -12.22, -0.04], ["Al", 3.08, -12.2, -2.82], ["Al", 3.11, -12.09, -11.67], ["Al", 4.61, -10.67, -7.19], ["Al", 4.61, -10.66, -4.44], ["Al", 6.13, -12.18, -0.01], ["Al", 6.11, -12.19, -2.79], ["Al", 6.0, -12.11, -11.68], ["Al", 7.56, -10.63, -10.14], ["Al", 7.62, -10.6, -4.36], ["Al", -3.1, -9.13, -0.04], ["Al", -3.08, -9.18, -2.78], ["Al", -3.03, -9.2, -11.71], ["Al", -1.45, -7.74, -10.06], ["Al", -1.52, -7.66, -4.35], ["Al", 0.01, -9.15, -0.08], ["Al", 0.0, -9.17, -2.81], ["Al", 1.44, -7.61, -7.13], ["Al", 1.45, -7.75, -10.06], ["Al", 1.53, -7.63, -4.38], ["Al", 3.06, -9.13, -0.1], ["Al", 3.08, -9.13, -2.83], ["Al", 3.1, -9.07, -11.72], ["Al", 4.61, -7.61, -4.48], ["Al", 6.13, -9.13, -0.05], ["Al", 6.12, -9.11, -2.8], ["Al", 5.98, -9.09, -11.76], ["Al", 7.74, -7.65, -7.19], ["Al", 7.59, -7.64, -10.05], ["Al", 7.7, -7.61, -4.42], ["Al", 9.16, -9.16, -14.42], ["Al", 9.23, -9.07, -2.73], ["Al", 9.17, -9.14, -11.67], ["Al", 10.71, -7.64, -7.29], ["Al", 10.74, -7.6, -10.07], ["Al", 9.14, -12.2, -14.46], ["Al", 9.17, -12.19, -2.79], ["Al", -3.07, -6.14, -11.68], ["Al", -1.49, -4.58, -10.12], ["Al", -1.51, -4.48, -4.37], ["Al", -0.01, -6.1, -0.04], ["Al", -0.01, -6.09, -2.81], ["Al", 0.03, -6.19, -11.71], ["Al", 1.5, -4.55, -7.21], ["Al", 1.51, -4.56, -10.09], ["Al", 1.51, -4.52, -4.41], ["Al", 3.04, -6.05, -0.08], ["Al", 3.06, -6.08, -2.84], ["Al", 4.56, -4.61, -7.23], ["Al", 4.6, -4.57, -4.45], ["Al", 6.13, -6.07, -0.04], ["Al", 6.14, -6.09, -2.84], ["Al", 6.05, -6.17, -11.71], ["Al", 7.71, -4.51, -7.21], ["Al", 7.64, -4.54, -10.07], ["Al", 7.68, -4.58, -4.44], ["Al", 9.13, -6.08, -14.42], ["Al", 9.24, -6.13, -2.74], ["Al", 9.15, -6.09, -11.65], ["Al", -0.02, -3.06, -14.44], ["Al", -0.07, -2.98, -2.72], ["Al", 0.02, -3.04, -11.68], ["Al", 1.53, -1.55, -7.24], ["Al", 1.6, -1.49, -10.02], ["Al", 1.42, -1.53, -4.45], ["Al", 3.05, -3.02, -2.82], ["Al", 3.12, -3.1, -11.63], ["Al", 0.02, -15.24, -0.03], ["Al", 0.01, -15.24, -2.83], ["Al", 6.04, -3.08, -11.64], ["Al", -6.13, -12.19, -14.43], ["Al", 12.16, -6.12, -2.71], ["Al", -6.09, -12.18, -11.65], ["Ru", 4.56, -16.76, -12.92], ["Ru", 4.56, -16.76, -1.45], ["Ru", -1.55, -13.72, -13.01], ["Ru", -1.54, -13.73, -1.55], ["Ru", 1.48, -13.67, -12.88], ["Ru", 1.52, -13.72, -1.55], ["Ru", 3.08, -15.25, -5.71], ["Ru", 3.05, -15.21, -8.78], ["Ru", 4.56, -13.7, -12.94], ["Ru", 4.58, -13.72, -1.52], ["Ru", 6.11, -15.25, -5.72], ["Ru", 6.13, -15.23, -8.77], ["Ru", 7.61, -13.72, -12.92], ["Ru", 7.63, -13.72, -1.53], ["Ru", -4.59, -10.7, -12.99], ["Ru", -4.63, -10.69, -1.53], ["Ru", -2.96, -12.15, -11.51], ["Ru", -3.1, -12.19, -5.66], ["Ru", -3.05, -12.19, -8.62], ["Ru", -1.56, -10.68, -13.1], ["Ru", -1.54, -10.69, -1.53], ["Ru", 0.0, -12.19, -5.68], ["Ru", 0.0, -12.17, -8.69], ["Ru", 1.54, -10.64, -13.06], ["Ru", 1.55, -10.68, -1.57], ["Ru", 3.08, -12.2, -5.71], ["Ru", 3.07, -12.12, -8.75], ["Ru", 4.56, -10.42, -10.15], ["Ru", 4.55, -10.63, -13.12], ["Ru", 4.6, -10.66, -1.58], ["Ru", 6.19, -12.18, -5.71], ["Ru", 6.13, -12.13, -8.75], ["Ru", 7.89, -10.8, -7.23], ["Ru", 7.61, -10.66, -12.93], ["Ru", 7.66, -10.65, -1.54], ["Ru", -3.07, -9.1, -5.69], ["Ru", -3.07, -9.11, -8.71], ["Ru", -1.63, -7.43, -7.2], ["Ru", -1.53, -7.67, -13.02], ["Ru", -1.54, -7.62, -1.55], ["Ru", 0.01, -9.27, -11.55], ["Ru", -0.03, -9.11, -5.67], ["Ru", -0.03, -9.12, -8.56], ["Ru", 1.5, -7.66, -13.07], ["Ru", 1.53, -7.61, -1.56], ["Ru", 3.07, -9.12, -5.73], ["Ru", 3.0, -9.12, -8.62], ["Ru", 4.6, -7.56, -7.39], ["Ru", 4.61, -7.61, -10.01], ["Ru", 4.51, -7.56, -13.1], ["Ru", 4.6, -7.59, -1.57], ["Ru", 6.18, -9.14, -5.75], ["Ru", 6.22, -9.18, -8.59], ["Ru", 7.62, -7.62, -12.94], ["Ru", 7.66, -7.61, -1.5], ["Ru", 9.22, -9.16, -5.74], ["Ru", 9.19, -9.19, -8.81], ["Ru", 10.76, -7.58, -4.23], ["Ru", 10.71, -7.61, -12.87], ["Ru", 10.7, -7.61, -1.32], ["Ru", -3.06, -6.09, -5.52], ["Ru", -3.07, -6.13, -8.98], ["Ru", -1.71, -4.77, -7.26], ["Ru", -1.52, -4.6, -12.92], ["Ru", -1.54, -4.58, -1.5], ["Ru", -0.05, -6.06, -5.67], ["Ru", -0.02, -6.1, -8.75], ["Ru", 1.52, -4.58, -13.0], ["Ru", 1.51, -4.54, -1.55], ["Ru", 2.93, -6.15, -11.52], ["Ru", 3.02, -6.1, -5.71], ["Ru", 2.92, -6.17, -8.75], ["Ru", 4.63, -4.85, -10.12], ["Ru", 4.55, -4.59, -13.01], ["Ru", 4.59, -4.55, -1.56], ["Ru", 6.15, -6.11, -5.75], ["Ru", 6.22, -6.08, -8.62], ["Ru", 7.61, -4.56, -12.92], ["Ru", 7.66, -4.58, -1.54], ["Ru", 9.22, -6.12, -5.77], ["Ru", 9.15, -6.1, -8.79], ["Ru", -0.07, -3.08, -5.82], ["Ru", -0.01, -3.1, -8.78], ["Ru", 1.57, -1.53, -12.94], ["Ru", 1.52, -1.53, -1.47], ["Ru", 3.08, -3.05, -0.01], ["Ru", 3.03, -3.04, -5.7], ["Ru", 3.08, -3.12, -8.77], ["Ru", 0.0, -15.24, -5.72], ["Ru", 6.1, -3.08, -8.75], ["Ru", 12.22, -6.11, -5.81], ["Ru", -6.11, -12.19, -8.77]]}, "notes_on_the_results": {"doubts": ["In PBEsol and LDA the cells differ so much that the value is over 15% unsure."]}, "run_times": ["relaxations with the learned potential PET-MAD, and not DFT, 4 runs (200 atoms): 20 to 28 s each on 4 vCPUs (AMD EPYC, Intel Xeon).", "PBEsol relaxation, in VASP, 10 runs (200 atoms): 386 to 9,074 s each on 32 vCPUs (AMD EPYC, Intel Xeon).", "r²SCAN single point with optical matrix elements, in VASP, 6 runs (200 atoms): 910 to 10,556 s each on 32 vCPUs (AMD EPYC).", "PBEsol single point with optical matrix elements, in VASP, 6 runs (200 atoms): 976 to 5,056 s each on 32 vCPUs (AMD EPYC).", "LDA single point with optical matrix elements, in VASP, 6 runs (200 atoms): 733 to 4,704 s each on 32 vCPUs (AMD EPYC, Intel Xeon)."]}